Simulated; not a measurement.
{"formula": "Mn5W(PO4)6", "space_group": "P1", "property": "refractive index and optical absorption", "method": {"name": "r²SCAN+U by independent particles, moved to HSE06's gap, without excitons, local fields, phonons or spin–orbit coupling", "program": "dft", "known_error": "We have no test on magnets, and in our tests on 54 other crystals with direct gaps over 1.2 eV, it missed the refractive index measured below the gap by 3% on average."}, "notes": ["In a magnet one shift for all transitions is crude, and those within an ion's own shell, which colour many such crystals, are missing. If p, d or f levels of W form a band edge, spin–orbit coupling mixes them, which can brighten a weak or forbidden transition, though not one that parity forbids.", "HSE06 can hold up moments and open a false gap in a compound that is really a metal, as many with one d electron or a mixed valence are.", "The onsets share the error of HSE06's gap. In our tests on 44 magnetic insulators of 3d metals, HSE06 missed the measured gap, mostly an edge of absorption, by 0.7 eV on average, and was usually too wide.", "Coordinates of k are in the reciprocal axes of the conventional cell.", "The remaining notes are on the crystal's structure and ground state.", "In our tests on oxides of divalent Mn or Ni, the gap in r²SCAN with a U was mostly too narrow, by up to 1.8 eV.", "r²SCAN+U can choose the wrong magnetic order, or give one to a crystal that really has none.", "With a U, an order of the d orbitals can distort a crystal far more than it really does."], "caution": "The crystal's structure or ground state is in some doubt; see the notes after the results.", "values": {"refractive_index_at_long_wavelengths": 1.89, "electronic_permittivity": 3.56, "refractive_index_at_589_nm": 2.09, "refractive_index_at_589_nm_by_polarisation": {"at 66° from a": 1.97, "at 45° from c": 2.1, "at 26° from a": 2.18}, "birefringence_at_long_wavelengths": 0.071, "birefringence_at_589_nm": 0.216, "abbe_number": null, "onset_of_direct_absorption_at_1_per_μm_eV": 1.95, "onset_above_band_gap_eV": 0.29, "onset_of_direct_absorption_at_10_per_μm_eV": 2.33, "direct_absorption_at_589_nm_per_μm": 4.7, "efficiency_of_an_ideal_solar_cell_0.5_μm_thick_by_direct_absorption_percent": 18.3}, "structure": {"cell": {"a": 8.543, "b": 8.557, "c": 8.663, "alpha": 91.52, "beta": 118.24, "gamma": 119.57}, "sites": [["Mn", "1a", 0, 0, 0], ["Mn", "1a", 0.005, 0.5147, 0.5007], ["Mn", "1a", 0.4213, 0.7986, 0.2083], ["Mn", "1a", 0.7117, 0.6563, 0.3531], ["Mn", "1a", 0.7505, 0.1722, 0.8887], ["W", "1a", 0.4192, 0.2967, 0.7107], ["P", "1a", 0.205, 0.8932, 0.3985], ["P", "1a", 0.2148, 0.4027, 0.3154], ["P", "1a", 0.497, 0.1967, 0.1037], ["P", "1a", 0.5157, 0.7097, 0.9047], ["P", "1a", 0.9128, 0.1213, 0.605], ["P", "1a", 0.92, 0.6056, 0.808], ["O", "1a", 0.0284, 0.7274, 0.4149], ["O", "1a", 0.0479, 0.2379, 0.1273], ["O", "1a", 0.0916, 0.4622, 0.3503], ["O", "1a", 0.0933, 0.9537, 0.247], ["O", "1a", 0.1051, 0.6119, 0.9647], ["O", "1a", 0.1607, 0.1939, 0.6923], ["O", "1a", 0.2667, 0.1373, 0.0258], ["O", "1a", 0.307, 0.3248, 0.4757], ["O", "1a", 0.3074, 0.6765, 0.7559], ["O", "1a", 0.3489, 0.0596, 0.5947], ["O", "1a", 0.3602, 0.8611, 0.3964], ["O", "1a", 0.4094, 0.5591, 0.322], ["O", "1a", 0.5265, 0.5435, 0.8333], ["O", "1a", 0.5334, 0.0442, 0.1399], ["O", "1a", 0.5379, 0.2405, 0.9391], ["O", "1a", 0.5483, 0.6996, 0.0907], ["O", "1a", 0.6579, 0.388, 0.2594], ["O", "1a", 0.7052, 0.9004, 0.9263], ["O", "1a", 0.7084, 0.4028, 0.7622], ["O", "1a", 0.7781, 0.9305, 0.4569], ["O", "1a", 0.8814, 0.112, 0.7639], ["O", "1a", 0.8929, 0.7614, 0.847], ["O", "1a", 0.8946, 0.2739, 0.5323], ["O", "1a", 0.8975, 0.5929, 0.6201]], "relaxed_in": "r²SCAN+U (U = 1.7 eV on Mn and 3 eV on W)", "starting_structure": "a calculated one from the Materials Project"}, "ground_state": {"method": "r²SCAN+U", "program": "dft", "energy_above_hull_meV_per_atom": 54, "magnetic_order": "ferrimagnetic", "kind_of_order_is_decided_in_this_method": false}, "notes_on_the_results": {"notes": ["Every transition is moved up by 0.87 eV, which makes the least direct gap 1.94 eV, as in HSE06. The band gap in HSE06 is 1.66 eV, and without a phonon or the flip of a spin nothing is absorbed between the two.", "The transition across r²SCAN+U's least direct gap, at the zone-boundary point k = (0, 0.5, −0.5), is weak: its Kane energy 2|p|²/m is 0.02 eV, as a mean over polarisations. No transition at that point up to 3.0 eV higher has a mean Kane energy of 1 eV.", "The polarisations' onsets lie close together: their spread, from where one reaches 1 per μm to where all do, is 0.07 eV.", "Up to 9 eV, the mean ε₂, smoothed by 0.1 eV, has peaks of 1.4 at 2.4 eV, 2.1 at 4.6 eV and 1.6 at 6.4 eV.", "Light of 589 nm lies above the direct gap, so the index there is the real part of a complex one, which we haven't tested and which can change fast with the wavelength. The mean index doesn't rise from 656 nm to 486, where it is 2.07 and 1.97, so it has no Abbe number.", "Sunlight (AM1.5G) offers 23.7 mA/cm² above the band gap of 1.66 eV, of which a film 500 nm thick on a mirror, with no reflection at its front, absorbs 14.8 by direct transitions. With only the radiative loss of a perfect absorber with that gap, a film's efficiency would be 18.3%.", "The remaining notes are on the crystal's structure and ground state.", "The crystal's relaxation began in space group R3 with 36 atoms in the primitive cell, and didn't keep that symmetry."]}, "run_times": {"this_property": ["HSE06 single point with band energies (36 atoms, 3×3×3 k-mesh, bands at 9 k-points, spin-polarised): 2.0 min on 32 vCPUs (AMD EPYC).", "r²SCAN+U single point with independent-particle optics (36 atoms, 108 k-points, 264 bands, k·p interpolation between the k-points, spin-polarised): 6.1 min on 16 vCPUs (AMD EPYC).", "r²SCAN+U single point with independent-particle optics (36 atoms, 108 k-points, 1 k-point for the optics, 76 empty bands, spin-polarised): 4.6 min on 16 vCPUs (AMD EPYC).", "Together these used 3.9 vCPU-hours."]}}